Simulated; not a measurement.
{"formula": "TiMnAl6", "space_group": "P4/mmm", "property": "electric field gradients and quadrupole couplings", "method": {"name": "r²SCAN", "program": "dft", "known_error": "In our tests on 74 crystals, none a known magnet or with a U, 83 quadrupole couplings lay typically 10% from the measured ones, but small ones can be far off, and in four salts with nearly degenerate d orbitals Fe's Mössbauer splittings were mostly 1.6 to 3 times too large."}, "notes": ["The gradients are for atoms at rest. Vzz is the tensor's principal value of largest size. A coupling is the size of eQVzz/h, for the isotope's tabulated quadrupole moment Q (Stone, IAEA, INDC(NDS)-0833, 2021). A site's number counts its element's sites in the structure's order.", "The gradients are those of the magnetic state, whose order, uneven filling of the orbitals or slight distortion can give a site a gradient or an asymmetry that the structure's symmetry forbids. Where it makes a site's atoms differ, the largest is given. An NQR line leaves out the hyperfine field of that order, which would split it.", "The remaining notes are on the crystal's structure and ground state.", "r²SCAN can give a metal moments that are too large, or that the real one lacks, and can choose the wrong order."], "caution": "Some of these results are doubtful; see the notes after them.", "structure": {"cell": {"a": 3.811, "c": 8.181}, "sites": [["Ti", "1a", 0, 0, 0], ["Mn", "1d", 0.5, 0.5, 0.5], ["Al", "1b", 0, 0, 0.5], ["Al", "1c", 0.5, 0.5, 0], ["Al", "4i", 0, 0.5, 0.2574]], "relaxed_in": "r²SCAN", "starting_structure": "a guess, made by putting other elements into another crystal's structure, and relaxing or resizing it with learned potentials"}, "values": {"sites": {"Ti": {"Vzz_1e21_V_per_m2": -2.13, "asymmetry": 0.0, "isotope": "49Ti", "quadrupole_coupling_size_MHz": 12.7, "highest_NQR_line_MHz": 2.73}, "Mn": {"Vzz_1e21_V_per_m2": -3.2, "asymmetry": 0.0, "isotope": "55Mn", "quadrupole_coupling_size_MHz": 25.6, "highest_NQR_line_MHz": 7.67}, "Al1": {"Vzz_1e21_V_per_m2": 2.58, "asymmetry": 0.0, "Vzz_axis": "along c", "isotope": "27Al", "quadrupole_coupling_size_MHz": 9.15, "highest_NQR_line_MHz": 2.74}, "Al2": {"Vzz_1e21_V_per_m2": 3.31, "asymmetry": 0.0, "Vzz_axis": "along c", "isotope": "27Al", "quadrupole_coupling_size_MHz": 11.7, "highest_NQR_line_MHz": 3.52}, "Al3": {"Vzz_1e21_V_per_m2": -0.7, "asymmetry": 0.6, "Vzz_axis": "along c", "isotope": "27Al", "quadrupole_coupling_size_MHz": 2.47, "highest_NQR_line_MHz": 0.699}}}, "ground_state": {"method": "r²SCAN", "program": "dft", "energy_above_hull_meV_per_atom": 0, "magnetic_order": "antiferromagnetic"}, "notes_on_the_results": {"notes": ["By Löwdin's projections, Al1's p orbital along the axis of Vzz holds 0.59 electrons, and the two across it 0.79 each on average; Al2's p orbital along the axis of Vzz holds 0.58 electrons, and the two across it 0.79 each on average; Al3's p orbital along the axis of Vzz holds 0.84 electrons, and the two across it 0.74 each on average. These counts move charge from anions to cations, so they compare only between sites with like neighbours, and to about 0.03 electron. In our tests such counts followed large changes of a gradient, but not always those of about 10%.", "At Ti and Mn, a coarser mesh of k-points may change the gradient by up to a quarter, or by 0.04 × 10²¹ V/m² where it is small."]}, "run_times": {"this_property": ["r²SCAN single point with electric field gradients, 2 runs (16 atoms, spin-polarised): 14 s (507 k-points) and 17 s (864 k-points) on 16 vCPUs (AMD EPYC).", "r²SCAN single point (16 atoms, 392 k-points, spin-polarised): 15 s on 16 vCPUs (AMD EPYC).", "Together these used 12 vCPU-minutes."]}}